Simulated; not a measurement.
{"formula": "FrRbTiSe3", "space_group": "C2/m", "property": "electric field gradients and quadrupole couplings", "method": {"name": "r²SCAN+rVV10", "program": "dft", "known_error": "In our tests on 74 crystals, 83 quadrupole couplings of various elements lay typically 10% from the measured ones, and within 25% four times in five, though small ones can be far off."}, "notes": ["The gradients are for atoms at rest. Vzz is the tensor's principal value of largest size. A coupling is the size of eQVzz/h, for the isotope's tabulated quadrupole moment Q (Stone, IAEA, INDC(NDS)-0833, 2021). A site's number counts its element's sites in the structure's order.", "We haven't compared a gradient at Fr with measurement, so the known error doesn't cover it.", "The values leave out spin–orbit coupling.", "The remaining notes are on the crystal's structure and ground state.", "Nearly all the compounds of Fr from which the hull is built are copies of like elements' compounds, so a missing competing phase is likelier than usual.", "The gap in r²SCAN+rVV10 is typically 20 to 30% too narrow, by our tests."], "caution": "Some of these results are doubtful; see the notes after them.", "values": {"sites": {"Fr": {"Vzz_1e21_V_per_m2": 6.66, "asymmetry": 0.61}, "Rb": {"Vzz_1e21_V_per_m2": -2.15, "asymmetry": 0.32, "isotope": "87Rb", "quadrupole_coupling_size_MHz": 6.96, "highest_NQR_line_MHz": 3.54}, "Ti": {"Vzz_1e21_V_per_m2": 4.63, "asymmetry": 0.27, "Vzz_axis": "along b", "isotope": "49Ti", "quadrupole_coupling_size_MHz": 27.7, "highest_NQR_line_MHz": 5.89}, "Se1": {"Vzz_1e21_V_per_m2": -4.63, "asymmetry": 0.81}, "Se2": {"Vzz_1e21_V_per_m2": 6.48, "asymmetry": 0.24}, "Se3": {"Vzz_1e21_V_per_m2": 5.14, "asymmetry": 0.36}}}, "structure": {"cell": {"a": 14.251, "b": 7.33, "c": 10.362, "beta": 125.73}, "sites": [["Fr", "4i", 0.1965, 0, 0.8231], ["Rb", "4i", 0.4177, 0, 0.6437], ["Ti", "4i", 0.119, 0, 0.1839], ["Se", "4g", 0, 0.2492, 0], ["Se", "4i", 0.1201, 0, 0.4088], ["Se", "4i", 0.3053, 0, 0.248]], "relaxed_in": "r²SCAN+rVV10", "starting_structure": "a guess, made by putting other elements into another crystal's structure, with its cell estimated from like compounds, by learned potentials and a fit to DFT's volumes"}, "ground_state": {"method": "r²SCAN+rVV10", "program": "dft", "energy_above_hull_meV_per_atom": 14, "magnetic_order": "none"}, "notes_on_the_results": {"notes": ["Where the asymmetry is near 1, Vzz's sign and axis say little."]}, "run_times": {"this_property": ["r²SCAN+rVV10 single point with electric field gradients (12 atoms, 100 k-points): 25 s on 16 vCPUs (Intel Xeon)."]}}